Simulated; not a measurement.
{"formula": "SmZrF7", "space_group": "P2_1", "property": "effective masses", "method": {"name": "r²SCAN without spin–orbit coupling or phonons, as the bare bands' conductivity masses, averaged over each edge's carriers at 300 K", "program": "Our DFT code and BoltzTraP2 26.3.1"}, "notes": ["A carrier's mass is the harmonic mean over directions.", "The distance to the next band is the least at one k-point, among the states within 0.1 eV of the edge.", "A density-of-states mass gives the effective density of states at 300 K, and can lie under the conductivity mass where a band isn't parabolic.", "Real 4f levels, which are left out, can lie within the gap, and then take the place of a band edge.", "Values are capped at 50 mₑ. A heavier mass is only rough, and the interpolation's noise can make it far too light.", "Coordinates of k are in the reciprocal axes of the conventional cell.", "The remaining notes are on the crystal's structure and ground state.", "Sm is calculated as trivalent, with its 4f electrons held in the core, so their moment and levels are left out. Its PAW file is pslibrary's, regenerated with an added f projector that was set by agreement with VASP.", "The gap in r²SCAN is usually too narrow, but the 4f levels that are left out, above all Pr's and Tb's, can really lie inside a wide gap, and make the real one narrower still."], "caution": "Some of these results are doubtful; see the notes after them.", "structure": {"cell": {"a": 6.164, "b": 5.811, "c": 8.333, "beta": 102.71}, "sites": [["Sm", "2a", 0.1551, 0, 0.1873], ["Zr", "2a", 0.3128, 0.9909, 0.7248], ["F", "2a", 0.0673, 0.224, 0.7109], ["F", "2a", 0.0526, 0.3096, 0.0246], ["F", "2a", 0.1004, 0.7224, 0.7084], ["F", "2a", 0.2641, -0.0016, 0.4786], ["F", "2a", 0.3576, 0.9853, 0.9713], ["F", "2a", 0.4491, 0.2512, 0.2675], ["F", "2a", 0.4412, 0.7273, 0.255]], "relaxed_in": "r²SCAN", "starting_structure": "a measured one from the Crystallography Open Database"}, "values": {"electron_mass_mₑ": 3.5, "electron_masses_by_direction_mₑ": {"along b": 2.3, "along a": 2.4, "normal to the ab plane": "over 50"}, "electron_density_of_states_mass_mₑ": 5.3, "effective_density_of_conduction_states_at_300_K_per_cm3": 3.1e+20, "conduction_bottom_at": "Γ", "distance_to_the_next_conduction_band_eV": 0.0, "hole_mass_mₑ": 23, "hole_masses_by_direction_mₑ": {"along b": 7.9, "at 25° from a": "over 50", "at 25° from the normal to the ab plane": "over 50"}, "hole_density_of_states_mass_mₑ": 17, "effective_density_of_valence_states_at_300_K_per_cm3": 1.8e+21, "valence_top_at": "zone-boundary point k = (0.5, 0, −0.5)", "distance_to_the_next_valence_band_eV": 0.0}, "ground_state": {"method": "r²SCAN", "program": "our DFT code", "energy_above_hull_meV_per_atom": 26, "magnetic_order_without_4f_moments": "none"}, "notes_on_the_results": {"notes": ["Electrons, whose edge lies at Γ: 2.32 mₑ along b, 2.37 along a and 130 normal to the ab plane, with a harmonic mean of 3.48. Their density-of-states mass, with all bands and valleys, is 5.32 mₑ. At the edge's own wavevector, the next band lies 0.03 eV higher. Among the states within 0.1 eV of the edge, that vertical distance falls to zero.", "The valence band comes within 0.02 eV of its top at Γ too.", "Holes, whose edge lies at the zone-boundary point k = (0.5, 0, −0.5): 7.93 mₑ along b, 220 at 25° from a and 950 at 25° from the normal to the ab plane, with a harmonic mean of 22.8. Their band comes within 0.02 eV of that edge at Γ, where the gap counts as direct. Their density-of-states mass, with all bands and valleys, is 17.4 mₑ. At the edge's own wavevector, the next band lies 0.14 eV lower. Among the states within 0.1 eV of the edge, that vertical distance falls to zero.", "The remaining notes are on the crystal's structure and ground state.", "Another structure of this formula, one from the Materials Project in space group P2_1/c, lies 5 meV per atom below the crystal."], "on_the_method": {"known_error": "We have no test on bands as narrow as its electrons' and holes', whose masses depend strongly on the functional, and whose real carriers often hop as small polarons."}}, "run_times": {"this_property": ["Our DFT code, r²SCAN single point with band energies, 4 runs (18 atoms, 36 k-points): from 13 s (bands at 63 k-points) to 93 s (bands at 163 k-points) on 16 vCPUs, summing to 3.1 min.", "Our DFT code, r²SCAN single point with band energies (18 atoms, 36 k-points, bands at 1 k-point): 12 s on 4 vCPUs (AMD EPYC).", "BoltzTraP2, band interpolation and Boltzmann transport (18 atoms, 10 bands, 186 irreducible k-points): 6 s on 4 vCPUs (AMD EPYC).", "Together these used 52 vCPU-minutes."]}}